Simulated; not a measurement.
{"formula": "BaPdWO6", "space_group": "P312", "property": "second-order optical susceptibility", "method": {"name": "r²SCAN perturbation theory to third order, for the electrons at low frequency with the ions held", "program": "The DFT code, with our own scripts for the figures over directions", "known_error": "In our tests on 17 crystals with gaps over 1.5 eV in r²SCAN, a main entry was typically 15% from the one measured with infrared light and at worst 3 times it, in NaNO₂, and small entries were far rougher."}, "notes": ["The response has local fields but no excitons, and keeps r²SCAN's own gap, which is about 2.0 eV on its k-mesh, though a mesh can miss the band edges.", "d is half of χ⁽²⁾, in Voigt's notation with x along a and z along c. Symmetry, and Kleinman's at low frequency, gives the entries that aren't listed, and all change sign in the inverted crystal.", "A powder's d is Kurtz and Perry's root mean square over orientations, which ignores phase matching. The largest d is a size, without its sign.", "Miller's ratio is the powder's d over the cube of the mean linear susceptibility.", "A direction in square brackets is a lattice vector's.", "The values leave out spin–orbit coupling.", "The remaining notes are on the crystal's structure and ground state.", "In our tests on compounds of Rh, Ir, Pd, Pt or Au with oxygen or a halogen, the gap in r²SCAN was typically 30 to 50% narrower than HSE06's, which may itself be too wide."], "structure": {"cell": {"a": 5.256, "c": 5.719}, "sites": [["Ba", "1a", 0, 0, 0], ["Pd", "1d", "1/3", "2/3", 0.5], ["W", "1f", "2/3", "1/3", 0.5], ["O", "6l", 0.3895, 0.0112, 0.6897]], "relaxed_in": "r²SCAN", "starting_structure": "a calculated one from the Alexandria database"}, "values": {"powder_d_pm_per_V": 2.42, "largest_d_with_pump_and_harmonic_polarised_alike_pm_per_V": 3.5, "light_polarised_for_that_d": "along [1 −1 0]", "d_pm_per_V": {"d22": 3.5}, "refractive_indices_for_light_polarised": {"across c": 2.431, "along c": 1.843}, "miller_ratio_pm_per_V": 0.036}, "ground_state": {"method": "r²SCAN", "program": "dft", "energy_above_hull_meV_per_atom": 79, "magnetic_order": "none"}, "run_times": {"this_property": ["r²SCAN DFPT Raman tensors and χ⁽²⁾ with their ground state (9 atoms, 100 k-points, further k-points of its own for the field's response): 49 s on 16 vCPUs (Intel Xeon)."]}}